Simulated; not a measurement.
{"formula": "Ba2CuPO", "space_group": "P2_1/m", "property": "band gap", "method": {"name": "HSE06, without phonons or spin–orbit coupling, but for the values that name the coupling", "program": "dft", "known_error": "In our tests on 80 compounds of Cu or Ag, HSE06 missed the measured gap by 0.35 eV on average, and was usually too narrow."}, "notes": ["The remaining notes are on the crystal's structure and ground state.", "r²SCAN binds monovalent Cu in oxides too weakly against divalent Cu and the metal, by about 0.1 eV for each Cu atom in our test against measurement. So it makes Cu₂O unstable against CuO and Cu, though the real one is stable."], "values": {"band_gap_eV": 1.33, "gap_type": "direct", "valence_top_at": "Γ", "conduction_bottom_at": "Γ", "least_direct_gap_eV": 1.33, "band_gap_with_spin_orbit_eV": 1.33}, "structure": {"cell": {"a": 6.925, "b": 4.108, "c": 8.755, "beta": 108}, "sites": [["Ba", "2e", 0.2034, 0.25, 0.3872], ["Ba", "2e", 0.2236, 0.25, 0.9672], ["Cu", "2e", 0.5178, 0.25, 0.7474], ["P", "2e", 0.6479, 0.25, 0.2955], ["O", "2e", 0.8316, 0.25, 0.8336]], "relaxed_in": "r²SCAN", "starting_structure": "a calculated one from the Alexandria database"}, "ground_state": {"method": "r²SCAN", "program": "dft", "energy_above_hull_meV_per_atom": 60, "band_gap_eV": 0.77, "magnetic_order": "none"}, "notes_on_the_results": {"notes": ["Spin–orbit coupling doesn't change the gap in r²SCAN on this structure, and so is taken not to change HSE06's."]}, "run_times": {"this_property": ["HSE06 single point with band energies (10 atoms, 72 k-points, bands at 5 k-points): 25 s on 16 vCPUs (AMD EPYC).", "r²SCAN+SOC single point with band energies (10 atoms, 60 k-points, with a search for the band edges over many further k-points): 14 s on 16 vCPUs (AMD EPYC).", "Together these used 10 vCPU-minutes.", "Of these, the runs added for a study of the band edges with spin–orbit coupling (methods run: r²SCAN+SOC) used 3.7 vCPU-minutes.", "A calculation may also rest on runs that weren't added for it."]}}